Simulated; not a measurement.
{"formula": "SnGe4Te4Se", "space_group": "R3m", "property": "surface energy and band edges", "of": {"face": "(1 0 -1 4)", "terminations": ["Ge, with GeTe at 0.75 Å beneath it as cut", "Te, with GeSe at 0.77 Å beneath it as cut"]}, "method": {"name": "r²SCAN+rVV10 on a slab", "program": "dft"}, "notes": ["The cut isn't flat, but goes round some atoms.", "The cut breaks 10.3 Ge–Te (2.82 to 3.22 Å), 2.6 Ge–Se (3.14 Å) and 1.3 Sn–Se (2.81 Å) bonds per nm², besides 1.3 Sn–Te (3.37 Å) contacts, for the two new faces together.", "The slab's two sides differ, so its energy and stress are their means, and any pair of numbers is in the order of the terminations.", "The slab is bare and stoichiometric. A learned potential (PET-OMat) chose its cut.", "The values leave out spin–orbit coupling.", "The remaining notes are on the crystal's structure and ground state.", "Without spin–orbit coupling, a narrow gap in r²SCAN+rVV10 of a compound of Sb, Te, Hg or Tl can be too wide as well as too narrow."], "caution": "Some of these results are doubtful; see the notes after them.", "structure": {"cell": {"a": 4.179, "c": 54.037}, "sites": [["Sn", "3a", 0, 0, 0], ["Ge", "3a", 0, 0, 0.1965], ["Ge", "3a", 0, 0, 0.3971], ["Ge", "3a", 0, 0, 0.5959], ["Ge", "3a", 0, 0, 0.7969], ["Te", "3a", 0, 0, 0.0909], ["Te", "3a", 0, 0, 0.2897], ["Te", "3a", 0, 0, 0.4907], ["Te", "3a", 0, 0, 0.8902], ["Se", "3a", 0, 0, 0.6934]], "relaxed_in": "r²SCAN+rVV10", "starting_structure": "a calculated one from the Materials Project", "slab": {"atoms": 50, "thickness_A": 17.5, "surface_cell": {"a": 4.18, "b": 18.65, "gamma": 90.0}}}, "values": {"mean_surface_energy_J_per_m2": null, "ionisation_energy_eV": null, "electron_affinity_eV": null}, "ground_state": {"method": "r²SCAN+rVV10", "program": "dft", "energy_above_hull_meV_per_atom": 33, "magnetic_order": "none"}, "notes_on_the_results": {"notes": ["As cut, the slab seems to have an electric field inside, from a polar cut or from charge that passes between its sides, and it wasn't relaxed. Another termination of this face needn't have one. Such a field tilts a slab's levels, and makes its energy depend on its thickness. So its figures are unreliable, and none is given as a value."], "on_the_method": {"known_error": "None applies, since it gives no value."}}, "run_times": {"this_property": ["The learned potential PET-OMat, first guess at the structure, which DFT may not use (10 atoms): 11 s on 4 vCPUs (AMD EPYC).", "The learned potential PET-OMat, screening and relaxations of candidate slabs, 6 runs (at most 128 atoms): from 24 s (1 face) to 3.1 min (14 faces) on 16 vCPUs, summing to 8.5 min.", "r²SCAN+rVV10 single point, 32 runs: from 12 s (20 atoms, 49 k-points, cell with vacuum) to 9.4 min (120 atoms, 21 k-points, cell with vacuum) on 16 vCPUs, summing to 61 min.", "r²SCAN+rVV10 single point, 6 runs: from 11 s (10 atoms, 98 k-points) to 44 s (10 atoms, 140 k-points) on 4 vCPUs (AMD EPYC), summing to 2.6 min.", "r²SCAN+rVV10 single point with band energies, 2 runs (10 atoms, bands at 1 k-point): 5 s (64 k-points) and 6 s (100 k-points) on 4 vCPUs (AMD EPYC).", "HSE06 single point with band energies (10 atoms, 64 k-points, bands at 6 k-points): 65 s on 16 vCPUs (AMD EPYC).", "Together these used 19 vCPU-hours.", "These runs were for 12 cuts of its faces together."]}}